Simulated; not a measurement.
{"formula": "RbCrP2Se5S2", "space_group": "C2", "property": "altermagnetism and spin splitting", "method": {"name": "r²SCAN+rVV10", "program": "dft", "known_error": "Its classing of a given order agreed with a second analysis for all 137 antiferromagnets in our tests, so it is as sure as the calculated order and structure."}, "notes": ["In the calculated order, spins are opposed in all of the Cr–Cr pairs at 6.65 Å and in none at 6.69 Å. The real crystal's pattern can be another.", "The remaining notes are on the crystal's structure and ground state.", "Without a U, the gap in r²SCAN+rVV10 of a compound with moments on an open d shell can be several times too narrow.", "r²SCAN+rVV10 can choose the wrong magnetic order, or give one to a crystal that really has none."], "structure": {"cell": {"a": 9.025, "b": 9.764, "c": 6.689, "beta": 99.22}, "sites": [["Rb", "2a", 0, 0, 0], ["Cr", "2b", 0, 0.5901, 0.5], ["P", "4c", 0.2024, 0.2504, 0.5785], ["Se", "2b", 0, 0.1069, 0.5], ["Se", "4c", 0.1491, 0.6204, 0.2112], ["Se", "4c", 0.1818, 0.7667, 0.6836], ["S", "4c", 0.1488, 0.4227, 0.7172]], "relaxed_in": "r²SCAN+rVV10", "starting_structure": "a calculated one from the Open Quantum Materials Database"}, "values": {"is_altermagnet": false, "largest_spin_moment_within_a_sphere_μB": 2.78}, "ground_state": {"method": "r²SCAN+rVV10", "program": "dft", "energy_above_hull_meV_per_atom": 1, "magnetic_order": "antiferromagnetic"}, "notes_on_the_results": {"notes": ["It isn't an altermagnet, since a translation takes one spin's atoms to the other's, which makes the two spins' bands the same at every k-point. None of the orders that were searched is one."]}}